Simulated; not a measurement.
{"formula": "Cu2FeSiS4", "space_group": "Pmn2_1", "property": "electric field gradients and quadrupole couplings", "method": {"name": "r²SCAN", "program": "dft", "known_error": "In our tests on 74 crystals, none a known magnet or with a U, 83 quadrupole couplings lay typically 10% from the measured ones, but small ones can be far off, and in four salts with nearly degenerate d orbitals Fe's Mössbauer splittings were mostly 1.6 to 3 times too large."}, "notes": ["The gradients are for atoms at rest. Vzz is the tensor's principal value of largest size. A coupling is the size of eQVzz/h, for the isotope's tabulated quadrupole moment Q (Stone, IAEA, INDC(NDS)-0833, 2021). A site's number counts its element's sites in the structure's order.", "The gradients are those of the magnetic state, whose order, uneven filling of the orbitals or slight distortion can give a site a gradient or an asymmetry that the structure's symmetry forbids. Where it makes a site's atoms differ, the largest is given. An NQR line leaves out the hyperfine field of that order, which would split it.", "The remaining notes are on the crystal's structure and ground state.", "r²SCAN can choose the wrong magnetic order, or give one to a crystal that really has none."], "caution": "The crystal's structure or ground state is in some doubt; see the notes after the results.", "structure": {"cell": {"a": 7.388, "b": 6.343, "c": 6.106}, "sites": [["Cu", "4b", 0.2483, 0.1737, 0], ["Fe", "2a", 0, 0.3442, 0.4879], ["Si", "2a", 0, 0.6707, 0.9896], ["S", "2a", 0, 0.3523, 0.8717], ["S", "2a", 0, 0.6789, 0.3422], ["S", "4b", 0.2372, 0.832, 0.8726]], "relaxed_in": "r²SCAN", "starting_structure": "a calculated one from the Materials Project"}, "values": {"sites": {"Cu": {"Vzz_1e21_V_per_m2": -1.37, "asymmetry": 0.62, "isotope": "63Cu", "quadrupole_coupling_size_MHz": 7.3, "highest_NQR_line_MHz": 3.87}, "Fe": {"Vzz_1e21_V_per_m2": -13.2, "asymmetry": 0.27}, "Si": {"Vzz_1e21_V_per_m2": 0.22, "asymmetry": 0.32}, "S1": {"Vzz_1e21_V_per_m2": 9.28, "asymmetry": 0.13, "isotope": "33S", "quadrupole_coupling_size_MHz": 15.6, "highest_NQR_line_MHz": 7.81}, "S2": {"Vzz_1e21_V_per_m2": 10.0, "asymmetry": 0.03, "isotope": "33S", "quadrupole_coupling_size_MHz": 16.8, "highest_NQR_line_MHz": 8.42}, "S3": {"Vzz_1e21_V_per_m2": 8.94, "asymmetry": 0.03, "isotope": "33S", "quadrupole_coupling_size_MHz": 15.0, "highest_NQR_line_MHz": 7.5}}}, "ground_state": {"method": "r²SCAN", "program": "dft", "energy_above_hull_meV_per_atom": 0, "magnetic_order": "antiferromagnetic"}, "notes_on_the_results": {"notes": ["By Löwdin's projections, Cu's d orbitals hold 9.80 electrons, and dxy + dx²−y² − (dxz + dyz)/2 − dz² is 0.00, with z along the axis of Vzz. These counts move charge from anions to cations, so they compare only between sites with like neighbours, and to about 0.03 electron. A positive imbalance makes Vzz more positive, but uneven p orbitals, which aren't counted, often outweigh it.", "The remaining notes are on the crystal's structure and ground state.", "Without a U, the gap in r²SCAN of a compound with moments on an open d shell can be several times too narrow."]}, "run_times": {"this_property": ["r²SCAN single point with electric field gradients (32 atoms, 75 k-points, spin-polarised): 48 s on 16 vCPUs (AMD EPYC).", "r²SCAN single point (32 atoms, 75 k-points, spin-polarised): 72 s on 16 vCPUs (AMD EPYC).", "Together these used 32 vCPU-minutes."]}}